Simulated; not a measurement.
{"film": "amorphous Ga₂O₃", "defect": "one H in an oxygen vacancy", "method": "Plane-wave PAW DFT in VASP 6.6.1, with the potentials In_d, Ga_d_GW, Zn, O and H, at 450 eV, in a periodic amorphous cell of about 72 metal atoms, made self-consistent at the one k-point (¼, ¼, ¼). Each run begins with a rough one in PBEsol, which in a charged cell gives a BRMIX warning, as it starts from neutral atoms. Every run is a single point at a structure that r²SCAN relaxed in our DFT code, in a cell that a learned potential had quenched. A defect's structure is a minimum from a search about one site. It needn't be the lowest there, nor its charge the stable one. The cell has one defect for about 100 O, and a uniform background cancels any charge. Its O are matched to the perfect film's by the least movement, which also names any vacant site, and a distance from the defect is from the nearest of that site and its H. r²SCAN and LAK are meta-GGAs, and HSE06 is a screened hybrid. A hyperfine coupling, as ESR or ENDOR sees it, is between the cell's one unpaired electron and a nucleus, with the atoms at rest, scalar relativity and no spin–orbit coupling. It has an isotropic (Fermi contact) part and a dipolar one, and its principal values include both. The core's polarisation is included for O, and left out for the metals. The nuclear g-factors are 5.586 for ¹H, −0.758 for ¹⁷O, 1.231 for ¹¹⁵In, 1.344 for ⁶⁹Ga and 0.350 for ⁶⁷Zn, from PySCF's table. An atom's spin is that within its own sphere, so the atoms' spins add up to less than one, and H's small sphere holds only about 37% of a neutral H atom's. The spread is the share of the atoms over which the spin lies, by the participation ratio of their spins' sizes. The pattern's standard deviation is that in field of all the ESR lines together, resolved splittings included, from the couplings of all the cell's In, Ga and H, taken as those isotopes, over all directions, at a g of 2 and in a much greater field. It isn't one line's width, and where one nucleus gives most of it, ESR may see separate lines. In, Ga and Zn count as bonded to O within 2.65, 2.35 and 2.5 Å, and to H within 2.45, 2.2 and 2.25, and H to O within 1.3.", "film's_making": "The film is modelled by 8 cubic, periodic and stoichiometric cells of 180 atoms, with no surface and no hydrogen of their own. A learned potential cooled each from a melt, at 10 K/ps from 1,900 to 700 K, at no pressure. r²SCAN relaxed the cells to zero pressure, though a cube keeps a shear stress of about 1 GPa, and aged them: it put a vacancy (neutral, and +2) or a proton at each O, or a hydride beside each metal atom, relaxed, undid that and relaxed again, and kept any form that was over 0.04 eV lower with no O–O or metal–metal bond. A wider search can still find lower ones. A sputtered or ALD film isn't made so, and its structure may differ.", "known_errors": "Such a form is almost never the stable one, and many sites have none. Of about 2,100, 99% lay over the mean of the two neighbouring charges in HSE06, and a neutral H atom by 1.7 to 3.2 eV. In eight small radicals in r²SCAN, each element's largest principal values were on average within 3% of those of PySCF with all electrons. In another, whose spin lies in a p orbital of O, r²SCAN's isotropic part there was 50% too large, and HSE06's 4%. At a Zn with spin in its d shell, the core's term that is left out can exceed the isotropic coupling. In six defects' cells in r²SCAN, four k-points moved the largest isotropic coupling by at most 3%, though in three the gap closed, so a larger cell, which wasn't tried, might not hold the electron so. LAK's and HSE06's values are at r²SCAN's structure, and would differ at their own. No second code has repeated a film.", "lab_check": "Against the largest principal values at ten nuclei, of interstitial Zn in ZnSe, H in CaF₂, muonium in MgO and the radicals ZnH, GaO and InO, HSE06's median miss was 5%, with eight within 30%, which passes our bars of 15% and three quarters. r²SCAN's was 5%, and LAK's 6%. But the only Ga and In among them, in GaO and InO, were 46 and 68% too small in HSE06, 30 and 44% in r²SCAN, and 10 and 12% in LAK. We found no measured coupling of a vacancy, or in a film.", "series": "Hyperfine couplings: single H atoms in oxygen vacancies in amorphous Ga₂O₃", "cell": {"name": "cell 6, site 112", "atoms_with_no_defect": "Ga72 O108", "side_Å": 12.91, "film's_density_g/cm³": 5.26}, "charge": "0", "hydrogen_is": "H on metal", "metals_about_the_vacant_site_in_the_perfect_film": "Ga3", "atoms_within_4_Å_of_the_defect_or_described_below,_by_their_numbers_in_this_cell,_xyz_in_Å": "the vacant site: -0.45 -1.14 0.16; H 179: 0.00 0.00 0.00; Ga 4: -0.77 0.51 1.23; Ga 10: -1.32 -2.15 -1.08; Ga 16: 1.07 -2.52 0.09; O 128: -0.45 -1.18 -2.53; O 112: 2.14 1.35 -0.97; O 85: -0.38 1.63 -2.14; O 177: 0.33 0.22 2.72; O 129: 1.42 -2.21 1.87; O 84: 0.26 -3.39 -1.32; O 105: 2.22 -1.51 -1.02; O 73: -2.88 -1.11 -1.39; O 104: -2.63 0.44 1.22; O 149: -1.00 2.33 1.57; O 109: -1.60 -2.12 2.77; Ga 20: 2.01 -0.53 2.43; Ga 33: -3.62 -0.66 0.21; Ga 6: 1.40 -1.26 -2.66; O 79: 3.12 0.39 1.24; O 91: -2.31 -3.78 -0.93; Ga 24: -1.18 0.36 -3.21; Ga 2: -1.28 2.99 -1.30; Ga 8: 2.77 2.16 0.51; Ga 47: 3.55 -0.34 -0.43; Ga 44: 1.56 1.90 -2.67; O 141: -3.83 -2.36 0.94; Ga 51: -0.38 -3.28 3.32; O 127: 1.91 2.89 1.89; O 93: -0.13 3.98 -0.22; Ga 36: -3.80 -1.13 -3.05", "about_this_form": ["A wider search in r²SCAN has since found a lower form at this site and charge."], "electrons": "one more than O²⁻, OH⁻, H⁻ and H₂ need", "spin's_spread": {"r²SCAN": 0.032, "LAK": 0.032, "HSE06": 0.03}, "atom_with_the_most_spin_in_its_sphere": {"r²SCAN": "Ga 10", "LAK": "Ga 10", "HSE06": "Ga 10"}, "nuclei,_which_are_any_H_and_the_atoms_with_the_most_spin_or_contact_density": [{"nucleus": "¹H of atom 179", "neighbours_(and_how_many_O_each_metal_has)": "Ga at 1.53 Å (3 O); nearest O at 2.71 and 2.72 Å", "spin_in_s,_p_and_d": {"r²SCAN": "0.017 0.002 0.000", "LAK": "0.017 0.002 0.000", "HSE06": "0.015 0.002 0.000"}, "isotropic_coupling_MHz": {"r²SCAN": 70.4, "LAK": 70.1, "HSE06": 60.7}, "principal_values_MHz": {"r²SCAN": [64.9, 66.0, 80.2], "LAK": [64.6, 65.5, 80.2], "HSE06": [54.9, 56.1, 71.2]}}, {"nucleus": "⁶⁹Ga of atom 10", "neighbours": "O at 1.90, 1.92, 1.95 and 2.02 Å; nearest metal Ga at 2.69 Å", "from_the_defect_Å": 1.82, "in_the_perfect_film": "O at 1.88, 1.90, 1.93, 1.93 and 1.96 Å; nearest metal Ga at 2.77 Å", "moved_from_there_Å": 0.15, "spin_in_s,_p_and_d": {"r²SCAN": "0.104 0.096 0.011", "LAK": "0.106 0.097 0.010", "HSE06": "0.107 0.098 0.013"}, "isotropic_coupling_MHz": {"r²SCAN": 2056, "LAK": 2084, "HSE06": 2077}, "principal_values_MHz": {"r²SCAN": [1991, 1993, 2184], "LAK": [2014, 2017, 2222], "HSE06": [2009, 2012, 2208]}}, {"nucleus": "¹⁷O of atom 84", "neighbours_(and_how_many_O_each_metal_has)": "Ga at 1.85 Å (4 O), Ga at 1.98 Å (5 O), Ga at 2.02 Å (4 O)", "from_the_defect_Å": 2.79, "in_the_perfect_film": "Ga at 1.85 Å (5 O), Ga at 1.96 Å (5 O), Ga at 1.97 Å (5 O)", "moved_from_there_Å": 0.19, "spin_in_s,_p_and_d": {"r²SCAN": "0.011 0.135 0.000", "LAK": "0.011 0.140 0.000", "HSE06": "0.012 0.134 0.000"}, "isotropic_coupling_MHz": {"r²SCAN": -102, "LAK": -104, "HSE06": -98}, "principal_values_MHz": {"r²SCAN": [-74, -75, -157], "LAK": [-77, -78, -157], "HSE06": [-70, -71, -154]}}, {"nucleus": "⁶⁹Ga of atom 16", "neighbours": "O at 1.84, 1.85, 1.89 and 1.99 Å; nearest metal Ga at 2.69 Å", "from_the_defect_Å": 2.05, "in_the_perfect_film": "O at 1.85, 1.87, 1.89, 1.93 and 2.07 Å; nearest metal Ga at 2.78 Å", "moved_from_there_Å": 0.15, "spin_in_s,_p_and_d": {"r²SCAN": "0.026 0.031 0.017", "LAK": "0.024 0.029 0.017", "HSE06": "0.025 0.032 0.019"}, "isotropic_coupling_MHz": {"r²SCAN": 508, "LAK": 470, "HSE06": 483}, "principal_values_MHz": {"r²SCAN": [478, 486, 561], "LAK": [438, 445, 528], "HSE06": [453, 460, 537]}}, {"nucleus": "¹⁷O of atom 129", "neighbours_(and_how_many_O_each_metal_has)": "Ga at 1.84 Å (4 O), Ga at 1.87 Å (4 O), Ga at 2.22 Å (5 O)", "from_the_defect_Å": 2.76, "in_the_perfect_film": "Ga at 1.87 Å (5 O), Ga at 1.88 Å (4 O), Ga at 2.10 Å (5 O)", "moved_from_there_Å": 0.1, "spin_in_s,_p_and_d": {"r²SCAN": "0.004 0.028 0.000", "LAK": "0.004 0.030 0.000", "HSE06": "0.004 0.027 0.000"}, "isotropic_coupling_MHz": {"r²SCAN": -33.7, "LAK": -33.4, "HSE06": -31.6}, "principal_values_MHz": {"r²SCAN": [-27.9, -27.9, -45.3], "LAK": [-27.5, -27.7, -44.9], "HSE06": [-25.9, -26.0, -42.8]}}, {"nucleus": "⁶⁹Ga of atom 4", "neighbours": "O at 1.86, 1.87 and 1.87 Å; H at 1.53 Å; nearest metal Ga at 2.95 Å", "from_the_defect_Å": 1.53, "in_the_perfect_film": "O at 1.83, 1.86, 1.86 and 1.92 Å; nearest metal Ga at 2.97 Å", "moved_from_there_Å": 0.45, "spin_in_s,_p_and_d": {"r²SCAN": "0.011 0.015 0.004", "LAK": "0.012 0.015 0.004", "HSE06": "0.011 0.014 0.004"}, "isotropic_coupling_MHz": {"r²SCAN": 220, "LAK": 222, "HSE06": 214}, "principal_values_MHz": {"r²SCAN": [208, 209, 244], "LAK": [209, 211, 247], "HSE06": [202, 203, 236]}}, {"nucleus": "⁶⁹Ga of atom 36", "neighbours": "O at 1.85, 1.85, 1.86 and 1.89 Å; nearest metal Ga at 3.02 Å", "from_the_defect_Å": 4.64, "in_the_perfect_film": "O at 1.85, 1.85, 1.86 and 1.89 Å; nearest metal Ga at 3.04 Å", "moved_from_there_Å": 0.07, "spin_in_s,_p_and_d": {"r²SCAN": "0.003 0.003 0.001", "LAK": "0.002 0.003 0.001", "HSE06": "0.002 0.003 0.001"}, "isotropic_coupling_MHz": {"r²SCAN": 56.1, "LAK": 48.2, "HSE06": 44.2}, "principal_values_MHz": {"r²SCAN": [54.0, 54.0, 60.3], "LAK": [45.9, 46.0, 52.7], "HSE06": [42.0, 42.2, 48.3]}}], "ESR_pattern's_standard_deviation_mT": {"whole": {"r²SCAN": 85.2, "LAK": 86.0, "HSE06": 85.7}, "without_the_nucleus_that_adds_most": {"r²SCAN": 22.4, "LAK": 21.0, "HSE06": 21.3}}, "run_times": ["r²SCAN single point with spin, and hyperfine couplings, in VASP (180 atoms): 1,956 s on 16 vCPUs (AMD EPYC).", "LAK single point with spin, and hyperfine couplings, in VASP (180 atoms): 1,297 s on 16 vCPUs (AMD EPYC).", "HSE06 single point with spin, and hyperfine couplings, in VASP (180 atoms): 3,736 s on 32 vCPUs (Intel Xeon)."]}